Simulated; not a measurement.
{"formula": "SrHf(AsO4)2", "space_group": "P-3", "property": "band gap", "method": {"name": "HSE06, without phonons or spin–orbit coupling, but for the values that name the coupling", "program": "dft", "known_error": "In our tests on crystals other than halides to which it gave 4 to 6 eV, HSE06 missed 14 measured band gaps by 0.4 eV on average, nearly always too narrow, and 28 edges of absorption by as much, either way."}, "notes": ["HSE06's band edges were sought on its k-mesh, at points where the ground state's bands lie at or near their edges, and where its own levels pointed to a narrower gap. So a place that symmetry doesn't fix is usually taken from those bands, and is only rough.", "The change that spin–orbit coupling makes to the gap is from HSE06 made self-consistent with it.", "Coordinates of k are in the reciprocal axes of the conventional cell."], "structure": {"cell": {"a": 5.425, "c": 7.068}, "sites": [["Sr", "1a", 0, 0, 0], ["Hf", "1b", 0, 0, 0.5], ["As", "2d", "1/3", "2/3", 0.2293], ["O", "2d", "1/3", "2/3", 0.9962], ["O", "6g", 0.1313, 0.3327, 0.314]], "relaxed_in": "r²SCAN", "starting_structure": "a calculated one from the Alexandria database"}, "values": {"band_gap_eV": 5.83, "gap_type": "indirect", "valence_top_at": "near k = (0.33, 0.33, 0.05)", "conduction_bottom_at": "Γ", "least_direct_gap_eV": 5.95, "least_direct_gap_at": "Γ", "band_gap_with_spin_orbit_eV": 5.82, "least_direct_gap_with_spin_orbit_eV": 5.92}, "ground_state": {"method": "r²SCAN", "program": "dft", "energy_above_hull_meV_per_atom": 40, "band_gap_eV": 4.64, "band_gap_with_spin_orbit_eV": 4.63, "magnetic_order": "none"}, "run_times": {"this_property": ["HSE06 single point with band energies, 2 runs (12 atoms): 7 s (18 k-points, bands at 1 k-point) and 13 s (36 k-points, bands at 3 k-points) on 16 vCPUs (AMD EPYC).", "HSE06+SOC single point with band energies (12 atoms, 18 k-points, bands at 1 k-point): 42 s on 16 vCPUs (AMD EPYC).", "Together these used 17 vCPU-minutes."]}}